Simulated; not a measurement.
{"formula": "Nb2Ga3", "space_group": "P4/m", "property": "electric field gradients and quadrupole couplings", "method": {"name": "r²SCAN", "program": "dft", "known_error": "In our tests on 74 crystals, 83 quadrupole couplings of various elements lay typically 10% from the measured ones, and within 25% four times in five, though small ones can be far off."}, "notes": ["The gradients are for atoms at rest. Vzz is the tensor's principal value of largest size. A coupling is the size of eQVzz/h, for the isotope's tabulated quadrupole moment Q (Stone, IAEA, INDC(NDS)-0833, 2021). A site's number counts its element's sites in the structure's order."], "caution": "Some of these results are doubtful; see the notes after them.", "values": {"sites": {"Nb": {"Vzz_1e21_V_per_m2": 5.39, "asymmetry": 0.65, "isotope": "93Nb", "quadrupole_coupling_size_MHz": 41.7, "highest_NQR_line_MHz": 6.7}, "Ga1": {"Vzz_1e21_V_per_m2": 13.5, "asymmetry": 0.0, "Vzz_axis": "along c", "isotope": "69Ga", "quadrupole_coupling_size_MHz": 56.0, "highest_NQR_line_MHz": 28.0}, "Ga2": {"Vzz_1e21_V_per_m2": -6.24, "asymmetry": 0.0, "Vzz_axis": "along c", "isotope": "69Ga", "quadrupole_coupling_size_MHz": 25.8, "highest_NQR_line_MHz": 12.9}, "Ga3": {"Vzz_1e21_V_per_m2": -7.94, "asymmetry": 0.96, "Vzz_axis": "along c", "isotope": "69Ga", "quadrupole_coupling_size_MHz": 32.8, "highest_NQR_line_MHz": 18.8}}}, "structure": {"cell": {"a": 6.386, "c": 3.98}, "sites": [["Nb", "4j", 0.1973, 0.3624, 0], ["Ga", "1a", 0, 0, 0], ["Ga", "1d", 0.5, 0.5, 0.5], ["Ga", "4k", 0.1024, 0.6763, 0.5]], "relaxed_in": "r²SCAN", "starting_structure": "a calculated one from the Alexandria database"}, "ground_state": {"method": "r²SCAN", "program": "dft", "energy_above_hull_meV_per_atom": 65, "magnetic_order": "none"}, "notes_on_the_results": {"notes": ["By Löwdin's projections, Ga1's p orbital along the axis of Vzz holds 0.52 electrons, and the two across it 0.75 each on average; Ga2's p orbital along the axis of Vzz holds 0.88 electrons, and the two across it 0.70 each on average; Ga3's p orbital along the axis of Vzz holds 0.84 electrons, and the two across it 0.68 each on average. These counts move charge from anions to cations, so they compare only between sites with like neighbours, and to about 0.03 electron. In our tests such counts followed large changes of a gradient, but not always those of about 10%.", "At Nb, a coarser mesh of k-points may change the gradient by up to a quarter, or by 0.04 × 10²¹ V/m² where it is small.", "Where the asymmetry is near 1, Vzz's sign and axis say little.", "The remaining notes are on the crystal's structure and ground state.", "Another structure of this formula, one from Alexandria in space group Fdd2, lies 25 meV per atom below the crystal."]}, "run_times": {"this_property": ["r²SCAN single point with electric field gradients, 2 runs (10 atoms): 9 s (1,078 k-points) and 17 s (2,268 k-points) on 16 vCPUs (AMD EPYC).", "r²SCAN single point (10 atoms, 512 k-points): 25 s on 4 vCPUs (AMD EPYC).", "Together these used 8.6 vCPU-minutes."]}}